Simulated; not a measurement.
{"formula": "ZrAsP", "space_group": "P4/nmm", "property": "orbital make-up of the electronic states", "method": {"name": "r²SCAN, with Löwdin's projections of the states", "program": "our DFT code", "known_error": "In our tests on 61 crystals, our DFT code and VASP agreed within 0.05 eV on a centre and 1 point on a share nine times in ten, but another choice of orbitals often changes a share by 10 to 60% of itself, and typically moves a centre by 0.1 eV, or by 0.3 for an early metal's d and 0.7 for a metal's p."}, "notes": ["Our DFT code projects the states on free atoms' orbitals, made orthogonal by Löwdin's method, and our own script averages over energy, so counts and shares are approximate.", "A shell's centre is the mean energy of the middle 80% of its filled states, over all its element's atoms, and its marks are the means around their 10% and 90% points. Its count includes its share of the bonds, so a formally empty shell has one too.", "Energies are from the Fermi level, and states are counted down to −17 eV. A shell may have gaps between its marks, so its centre is a mean and needn't be a level. Weight in a distant band can pull a mark far out, and the centre too.", "Densities of states are of both spins, and are converged to about 5%, except beside narrow peaks and in dips. Those at the Fermi level are averaged over about 0.1 eV, so beside a steep edge they take in its tail.", "The rest of the states lies in shells that aren't named, such as most elements' outer s, or in no orbital, as between the atoms. Most metals' empty p shells aren't projected on, so their neighbours' counts and shares take in part of that weight."], "structure": {"origin_choice": 2, "cell": {"a": 3.643, "c": 8.086}, "sites": [["Zr", "2c", 0.25, 0.25, 0.2563], ["As", "2c", 0.25, 0.25, 0.6177], ["P", "2a", 0.75, 0.25, 0]], "relaxed_in": "r²SCAN", "starting_structure": "a calculated one from the Alexandria database"}, "values": {"filled_shells": {"Zr 4d": {"electrons_per_atom": 3.1, "centre_eV": -3.15, "lower_mark_eV": -9.1, "upper_mark_eV": -0.9}, "As 4s": {"electrons_per_atom": 1.6, "centre_eV": -10.78, "lower_mark_eV": -12.0, "upper_mark_eV": -8.1}, "As 4p": {"electrons_per_atom": 3.6, "centre_eV": -2.79, "lower_mark_eV": -5.2, "upper_mark_eV": -1.0}, "P 3p": {"electrons_per_atom": 3.4, "centre_eV": -4.39, "lower_mark_eV": -9.1, "upper_mark_eV": -1.7}}, "states_at_the_fermi_level_per_eV_per_atom": 0.35, "mean_states_per_eV_per_atom_in_ranges_from_the_fermi_level": {"−1.5 to 0 eV": 0.35, "−0.3 to 0 eV": 0.33, "0 to 0.3 eV": 0.33, "0 to 1.5 eV": 0.28}, "shares_at_the_fermi_level_percent": {"As 4p": 34, "Zr 4d": 33, "P 3p": 20, "As 4s": 2, "the rest": 11}, "states_at_the_fermi_level_per_eV_per_atom_of_its_element": {"Zr 4d": 0.35, "As 4s": 0.025, "As 4p": 0.36, "P 3p": 0.21}}, "ground_state": {"method": "r²SCAN", "program": "our DFT code", "energy_above_hull_meV_per_atom": 42, "magnetic_order": "none"}, "notes_on_the_results": {"notes": ["Within 1.5 eV of the Fermi level the density of states, per eV and atom and averaged over about 0.1 eV, is highest (0.72) at the lower end of that range. Within 1.5 eV of the Fermi level it is lowest (0.19) at +0.75 eV."]}, "run_times": {"this_property": ["Our DFT code, r²SCAN single point with density of states (6 atoms, 500 k-points, 2,592-point k-mesh for the density of states): 25 s on 4 vCPUs (AMD EPYC)."]}}